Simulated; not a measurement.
{"formula": "Ba2SmNbO6", "space_group": "Fm-3m", "property": "Bader charges", "method": {"name": "r²SCAN, with Bader's analysis of the density", "program": "our DFT code", "known_error": "In our tests on ten compounds of lanthanides with 4f in the core, our DFT code's charge on the lanthanide was 0.03 to 0.08 e higher than VASP's, and no other element's differed by more."}, "notes": ["A Bader charge is not an oxidation state: in a salt it's usually smaller, and in an alloy it also counts how the atoms share the space.", "Our own script averages the atoms' charges, and gives any maximum of the density on a bond between two like atoms of a non-metal or metalloid to those atoms.", "The remaining notes are on the crystal's structure and ground state.", "A real form can lie above another if it is made at high pressure or temperature. DFT can also misrank two forms, as r²SCAN puts rutile above anatase, and hcp Co above bcc.", "Sm is calculated as trivalent, with its 4f electrons held in the core, so their moment and levels are left out. Its PAW file is pslibrary's, regenerated with an added f projector that was set by agreement with VASP.", "Sm's empty 4f level may really lie below the conduction band, and narrow the gap.", "The gap in r²SCAN is usually too narrow, unless a real 4f level lies inside it."], "structure": {"cell": {"a": 8.566}, "sites": [["Ba", "8c", 0.25, 0.25, 0.25], ["Sm", "4a", 0, 0, 0], ["Nb", "4b", 0.5, 0.5, 0.5], ["O", "24e", 0.2673, 0, 0]], "relaxed_in": "r²SCAN", "starting_structure": "a calculated one from the Materials Project"}, "values": {"mean_charges_e": {"Ba": 1.59, "Sm": 2.15, "Nb": 2.88, "O": -1.37}, "mean_basin_volumes_Å3": {"Ba": 23.8, "Sm": 14.5, "Nb": 8.7, "O": 14.4}}, "ground_state": {"method": "r²SCAN", "program": "our DFT code", "energy_above_hull_meV_per_atom": 9, "magnetic_order_without_4f_moments": "none"}, "notes_on_the_results": {"notes": ["The remaining notes are on the crystal's structure and ground state.", "The crystal lies 9 meV per atom above another structure of this formula, one built by analogy with a form of Ba₂NdNbO₆, in space group C2/m."]}, "run_times": {"this_property": ["Our DFT code, r²SCAN single point with Bader charges (10 atoms, 6×6×6 k-mesh): 13 s on 4 vCPUs (AMD EPYC)."]}}